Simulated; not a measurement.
{"series": "exchange with a surface group, as the crystal changes (reaction: H₂(g) + CH₃* → H* + CH₄(g); face: (11-20); cover of the other sites: none; other atom's group: H)", "what_changes": "the crystal", "about": "These values are gathered from the members' own records, and the series may have further members that aren't given here. A pair of members is compared in the methods that have both. The methods disagree on it if two put it in opposite orders, each by more than any stated margin, and it's otherwise too close to tell if one is within that margin. Signs are counted likewise. A percentage is null where the mean size is within the margin. Agreement between methods doesn't show that they're right.", "quantities": [{"quantity": "the barrier from the lowest earlier minimum on the surface to the saddle, in eV", "methods_and_checks": ["Plane-wave PAW DFT on slabs in the DFT code, with no zero-point terms. A learned potential proposed the structures, r²SCAN+rVV10 converged them, and any other method is a single point on those. This sort of step hasn't been checked against measurements. Where 17 of our saddles' energies from the gas were set against experiments, mostly for small molecules on silicon and metals, r²SCAN+rVV10 was off by 0.38 eV on average (70% of their mean size), and too low in 16. On the same structures the error was 0.30 eV (55%) in rev-vdW-DF2, 0.28 eV (51%) in RPBE. RPBE has no dispersion term, so can put a state that dispersion binds, as it does a large adsorbed molecule, far too high. The methods' agreement is therefore also counted without it."], "members": [{"member": "GaN, at a surface Ga atom", "note": "Its own record lists a doubt. In its lowest product the fragment is on a neighbouring Ga atom, and the group's own site is bare, so the reaction energy includes any difference between those sites.", "r²SCAN+rVV10": 1.18, "HSE06-D3(BJ)": 1.26, "rev-vdW-DF2": 1.17, "RPBE": 1.31, "ωB97M-V": 1.49}, {"member": "InN, at a surface In atom", "r²SCAN+rVV10": 1.17, "HSE06-D3(BJ)": 1.27, "rev-vdW-DF2": 1.18, "RPBE": 1.31}], "agreement": {"margin": 0.03, "all methods but RPBE": {"on_each_member's_sign": {"agree": 2, "disagree": 0}, "on_each_pair's_order": {"agree": 0, "disagree": 0, "too_close_to_tell": 1}}, "all methods": {"on_each_member's_sign": {"agree": 2, "disagree": 0}, "on_each_pair's_order": {"agree": 0, "disagree": 0, "too_close_to_tell": 1}}, "HSE06-D3(BJ) against r²SCAN+rVV10": {"on_each_member's_sign": {"agree": 2, "disagree": 0}, "on_each_pair's_order": {"agree": 0, "disagree": 0, "too_close_to_tell": 1}, "mean_difference": 0.09, "mean_absolute_difference_as_percent_of_the_mean_size": 7.7, "mean_absolute_difference_in_changes_between_members_as_percent_of_their_mean_size": null}, "rev-vdW-DF2 against r²SCAN+rVV10": {"on_each_member's_sign": {"agree": 2, "disagree": 0}, "on_each_pair's_order": {"agree": 0, "disagree": 0, "too_close_to_tell": 1}, "mean_difference": 0.0, "mean_absolute_difference_as_percent_of_the_mean_size": 0.9, "mean_absolute_difference_in_changes_between_members_as_percent_of_their_mean_size": null}, "RPBE against r²SCAN+rVV10": {"on_each_member's_sign": {"agree": 2, "disagree": 0}, "on_each_pair's_order": {"agree": 0, "disagree": 0, "too_close_to_tell": 1}, "mean_difference": 0.135, "mean_absolute_difference_as_percent_of_the_mean_size": 11.5, "mean_absolute_difference_in_changes_between_members_as_percent_of_their_mean_size": null}}}, {"quantity": "the largest rise on the whole way from the reactants to the products, any desorption included, in eV", "methods_and_checks": ["Plane-wave PAW DFT on slabs in the DFT code, with no zero-point terms. A learned potential proposed the structures, r²SCAN+rVV10 converged them, and any other method is a single point on those. This sort of step hasn't been checked against measurements. Where 17 of our saddles' energies from the gas were set against experiments, mostly for small molecules on silicon and metals, r²SCAN+rVV10 was off by 0.38 eV on average (70% of their mean size), and too low in 16. On the same structures the error was 0.30 eV (55%) in rev-vdW-DF2, 0.28 eV (51%) in RPBE. RPBE has no dispersion term, so can put a state that dispersion binds, as it does a large adsorbed molecule, far too high. The methods' agreement is therefore also counted without it."], "members": [{"member": "GaN, at a surface Ga atom", "note": "Its own record lists a doubt. In its lowest product the fragment is on a neighbouring Ga atom, and the group's own site is bare, so the reaction energy includes any difference between those sites.", "r²SCAN+rVV10": 1.18, "HSE06-D3(BJ)": 1.26, "rev-vdW-DF2": 1.17, "RPBE": 1.42, "ωB97M-V": 1.49}, {"member": "InN, at a surface In atom", "r²SCAN+rVV10": 1.17, "HSE06-D3(BJ)": 1.27, "rev-vdW-DF2": 1.18, "RPBE": 1.4}], "agreement": {"margin": 0.03, "all methods but RPBE": {"on_each_member's_sign": {"agree": 2, "disagree": 0}, "on_each_pair's_order": {"agree": 0, "disagree": 0, "too_close_to_tell": 1}}, "all methods": {"on_each_member's_sign": {"agree": 2, "disagree": 0}, "on_each_pair's_order": {"agree": 0, "disagree": 0, "too_close_to_tell": 1}}, "HSE06-D3(BJ) against r²SCAN+rVV10": {"on_each_member's_sign": {"agree": 2, "disagree": 0}, "on_each_pair's_order": {"agree": 0, "disagree": 0, "too_close_to_tell": 1}, "mean_difference": 0.09, "mean_absolute_difference_as_percent_of_the_mean_size": 7.7, "mean_absolute_difference_in_changes_between_members_as_percent_of_their_mean_size": null}, "rev-vdW-DF2 against r²SCAN+rVV10": {"on_each_member's_sign": {"agree": 2, "disagree": 0}, "on_each_pair's_order": {"agree": 0, "disagree": 0, "too_close_to_tell": 1}, "mean_difference": 0.0, "mean_absolute_difference_as_percent_of_the_mean_size": 0.9, "mean_absolute_difference_in_changes_between_members_as_percent_of_their_mean_size": null}, "RPBE against r²SCAN+rVV10": {"on_each_member's_sign": {"agree": 2, "disagree": 0}, "on_each_pair's_order": {"agree": 0, "disagree": 0, "too_close_to_tell": 1}, "mean_difference": 0.235, "mean_absolute_difference_as_percent_of_the_mean_size": 20.0, "mean_absolute_difference_in_changes_between_members_as_percent_of_their_mean_size": null}}}, {"quantity": "the saddle's energy from the gas, in eV", "methods_and_checks": ["Plane-wave PAW DFT on slabs in the DFT code, with no zero-point terms. A learned potential proposed the structures, r²SCAN+rVV10 converged them, and any other method is a single point on those. This sort of step hasn't been checked against measurements. Where 17 of our saddles' energies from the gas were set against experiments, mostly for small molecules on silicon and metals, r²SCAN+rVV10 was off by 0.38 eV on average (70% of their mean size), and too low in 16. On the same structures the error was 0.30 eV (55%) in rev-vdW-DF2, 0.28 eV (51%) in RPBE. RPBE has no dispersion term, so can put a state that dispersion binds, as it does a large adsorbed molecule, far too high. The methods' agreement is therefore also counted without it."], "members": [{"member": "GaN, at a surface Ga atom", "note": "Its own record lists a doubt. In its lowest product the fragment is on a neighbouring Ga atom, and the group's own site is bare, so the reaction energy includes any difference between those sites.", "r²SCAN+rVV10": 1.04, "HSE06-D3(BJ)": 1.11, "rev-vdW-DF2": 1.1, "RPBE": 1.42, "ωB97M-V": 1.33}, {"member": "InN, at a surface In atom", "r²SCAN+rVV10": 1.03, "HSE06-D3(BJ)": 1.11, "rev-vdW-DF2": 1.1, "RPBE": 1.4}], "agreement": {"margin": 0.03, "all methods but RPBE": {"on_each_member's_sign": {"agree": 2, "disagree": 0}, "on_each_pair's_order": {"agree": 0, "disagree": 0, "too_close_to_tell": 1}}, "all methods": {"on_each_member's_sign": {"agree": 2, "disagree": 0}, "on_each_pair's_order": {"agree": 0, "disagree": 0, "too_close_to_tell": 1}}, "HSE06-D3(BJ) against r²SCAN+rVV10": {"on_each_member's_sign": {"agree": 2, "disagree": 0}, "on_each_pair's_order": {"agree": 0, "disagree": 0, "too_close_to_tell": 1}, "mean_difference": 0.075, "mean_absolute_difference_as_percent_of_the_mean_size": 7.2, "mean_absolute_difference_in_changes_between_members_as_percent_of_their_mean_size": null}, "rev-vdW-DF2 against r²SCAN+rVV10": {"on_each_member's_sign": {"agree": 2, "disagree": 0}, "on_each_pair's_order": {"agree": 0, "disagree": 0, "too_close_to_tell": 1}, "mean_difference": 0.065, "mean_absolute_difference_as_percent_of_the_mean_size": 6.3, "mean_absolute_difference_in_changes_between_members_as_percent_of_their_mean_size": null}, "RPBE against r²SCAN+rVV10": {"on_each_member's_sign": {"agree": 2, "disagree": 0}, "on_each_pair's_order": {"agree": 0, "disagree": 0, "too_close_to_tell": 1}, "mean_difference": 0.375, "mean_absolute_difference_as_percent_of_the_mean_size": 36.2, "mean_absolute_difference_in_changes_between_members_as_percent_of_their_mean_size": null}}}, {"quantity": "the adsorption energy, in eV", "methods_and_checks": ["Plane-wave PAW DFT on slabs in the DFT code, with no zero-point terms. A learned potential proposed the structures, r²SCAN+rVV10 converged them, and any other method is a single point on those. This sort of step hasn't been checked against measurements. Where 17 of our saddles' energies from the gas were set against experiments, mostly for small molecules on silicon and metals, r²SCAN+rVV10 was off by 0.38 eV on average (70% of their mean size), and too low in 16. On the same structures the error was 0.30 eV (55%) in rev-vdW-DF2, 0.28 eV (51%) in RPBE. RPBE has no dispersion term, so can put a state that dispersion binds, as it does a large adsorbed molecule, far too high. The methods' agreement is therefore also counted without it."], "members": [{"member": "GaN, at a surface Ga atom", "note": "Its own record lists a doubt. In its lowest product the fragment is on a neighbouring Ga atom, and the group's own site is bare, so the reaction energy includes any difference between those sites.", "r²SCAN+rVV10": -0.14, "HSE06-D3(BJ)": -0.16, "rev-vdW-DF2": -0.07, "RPBE": 0.11, "ωB97M-V": -0.16}, {"member": "InN, at a surface In atom", "r²SCAN+rVV10": -0.14, "HSE06-D3(BJ)": -0.16, "rev-vdW-DF2": -0.08, "RPBE": 0.09}], "agreement": {"margin": 0.03, "all methods but RPBE": {"on_each_member's_sign": {"agree": 2, "disagree": 0}, "on_each_pair's_order": {"agree": 0, "disagree": 0, "too_close_to_tell": 1}}, "all methods": {"on_each_member's_sign": {"agree": 0, "disagree": 2}, "on_each_pair's_order": {"agree": 0, "disagree": 0, "too_close_to_tell": 1}}, "HSE06-D3(BJ) against r²SCAN+rVV10": {"on_each_member's_sign": {"agree": 2, "disagree": 0}, "on_each_pair's_order": {"agree": 0, "disagree": 0, "too_close_to_tell": 1}, "mean_difference": -0.02, "mean_absolute_difference_as_percent_of_the_mean_size": 14.3, "mean_absolute_difference_in_changes_between_members_as_percent_of_their_mean_size": null}, "rev-vdW-DF2 against r²SCAN+rVV10": {"on_each_member's_sign": {"agree": 2, "disagree": 0}, "on_each_pair's_order": {"agree": 0, "disagree": 0, "too_close_to_tell": 1}, "mean_difference": 0.065, "mean_absolute_difference_as_percent_of_the_mean_size": 46.4, "mean_absolute_difference_in_changes_between_members_as_percent_of_their_mean_size": null}, "RPBE against r²SCAN+rVV10": {"on_each_member's_sign": {"agree": 0, "disagree": 2}, "on_each_pair's_order": {"agree": 0, "disagree": 0, "too_close_to_tell": 1}, "mean_difference": 0.24, "mean_absolute_difference_as_percent_of_the_mean_size": 171.4, "mean_absolute_difference_in_changes_between_members_as_percent_of_their_mean_size": null}}}, {"quantity": "the reaction energy, in eV", "methods_and_checks": ["Plane-wave PAW DFT on slabs in the DFT code, with no zero-point terms. A learned potential proposed the structures, r²SCAN+rVV10 converged them, and any other method is a single point on those. This sort of step hasn't been checked against measurements. Where 17 of our saddles' energies from the gas were set against experiments, mostly for small molecules on silicon and metals, r²SCAN+rVV10 was off by 0.38 eV on average (70% of their mean size), and too low in 16. On the same structures the error was 0.30 eV (55%) in rev-vdW-DF2, 0.28 eV (51%) in RPBE. RPBE has no dispersion term, so can put a state that dispersion binds, as it does a large adsorbed molecule, far too high. The methods' agreement is therefore also counted without it."], "members": [{"member": "GaN, at a surface Ga atom", "note": "Its own record lists a doubt. In its lowest product the fragment is on a neighbouring Ga atom, and the group's own site is bare, so the reaction energy includes any difference between those sites.", "r²SCAN+rVV10": -0.45, "HSE06-D3(BJ)": -0.44, "rev-vdW-DF2": -0.42, "RPBE": -0.64, "ωB97M-V": -0.45}, {"member": "InN, at a surface In atom", "r²SCAN+rVV10": -0.36, "HSE06-D3(BJ)": -0.36, "rev-vdW-DF2": -0.32, "RPBE": -0.52}], "agreement": {"margin": 0.03, "all methods but RPBE": {"on_each_member's_sign": {"agree": 2, "disagree": 0}, "on_each_pair's_order": {"agree": 1, "disagree": 0}}, "all methods": {"on_each_member's_sign": {"agree": 2, "disagree": 0}, "on_each_pair's_order": {"agree": 1, "disagree": 0}}, "HSE06-D3(BJ) against r²SCAN+rVV10": {"on_each_member's_sign": {"agree": 2, "disagree": 0}, "on_each_pair's_order": {"agree": 1, "disagree": 0}, "mean_difference": 0.005, "mean_absolute_difference_as_percent_of_the_mean_size": 1.2, "mean_absolute_difference_in_changes_between_members_as_percent_of_their_mean_size": 11.1}, "rev-vdW-DF2 against r²SCAN+rVV10": {"on_each_member's_sign": {"agree": 2, "disagree": 0}, "on_each_pair's_order": {"agree": 1, "disagree": 0}, "mean_difference": 0.035, "mean_absolute_difference_as_percent_of_the_mean_size": 8.6, "mean_absolute_difference_in_changes_between_members_as_percent_of_their_mean_size": 11.1}, "RPBE against r²SCAN+rVV10": {"on_each_member's_sign": {"agree": 2, "disagree": 0}, "on_each_pair's_order": {"agree": 1, "disagree": 0}, "mean_difference": -0.175, "mean_absolute_difference_as_percent_of_the_mean_size": 43.2, "mean_absolute_difference_in_changes_between_members_as_percent_of_their_mean_size": 33.3}}}]}